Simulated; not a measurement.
{"formula": "Ag3Fe2Br8", "space_group": "C2/m", "property": "effective masses", "method": {"name": "r²SCAN+U+rVV10 without spin–orbit coupling or phonons, as the bare bands' conductivity masses, averaged over each edge's carriers at 300 K", "program": "The DFT code and BoltzTraP2 26.3.1", "known_error": "Our tests don't cover masses that fail their checks, or that are from a gap under 0.1 eV."}, "notes": ["These masses can depend strongly on the U, and with the same U two codes differed by a quarter in one of our tests. Real carriers in such a crystal may hop as small polarons, which are left out.", "The remaining notes are on the crystal's structure and ground state.", "In our tests on five chlorides and bromides, the gap in r²SCAN with a U was up to 1.5 eV too narrow.", "r²SCAN+U+rVV10 can choose the wrong magnetic order, or give one to a crystal that really has none."], "caution": "Some of these results are doubtful; see the notes after them.", "structure": {"cell": {"a": 13.39, "b": 8.034, "c": 6.896, "beta": 107.93}, "sites": [["Ag", "2a", 0, 0, 0], ["Ag", "4h", 0, 0.2789, 0.5], ["Fe", "4i", 0.3145, 0, 0.8709], ["Br", "4i", 0.1226, 0, 0.7326], ["Br", "4i", 0.3577, 0, 0.2376], ["Br", "8j", 0.1233, 0.2522, 0.2566]], "relaxed_in": "r²SCAN+U+rVV10 (U = 2.5 eV on Fe)", "starting_structure": "a calculated one from the Alexandria database"}, "values": {"electron_mass_mₑ": null, "hole_mass_mₑ": null}, "ground_state": {"method": "r²SCAN+U+rVV10", "program": "dft", "energy_above_hull_meV_per_atom": 58, "magnetic_order": "antiferromagnetic"}, "notes_on_the_results": {"notes": ["Carrier masses, by BoltzTraP2 on the DFT code's bands in r²SCAN+U+rVV10 without spin–orbit coupling, whose gap is 0.06 eV. They are averaged over the carriers in all of a band edge's valleys at 300 K, with one relaxation time. The figures in these notes are only a guide, and aren't given as values.", "Electrons: 0.22 mₑ at 13° from [10−1], 1.03 along b and 4.59 at 24° from [101], with a harmonic mean of 0.53. Their density-of-states mass, with all bands and valleys, is 0.68 mₑ. At the edge's own wavevector, the next band of its spin lies 1.98 eV higher. Among the states within 0.1 eV of the edge, that vertical distance falls to about 1.89 eV.", "Holes: 1.09 mₑ at 18° from [10−1], 5.65 along b and 13.5 at 19° from [101], with a harmonic mean of 2.57. Their density-of-states mass, with all bands and valleys, is 7.91 mₑ. At the edge's own wavevector, the next band of its spin lies 0.03 eV lower. Among the states within 0.1 eV of the edge, that vertical distance falls to zero.", "The magnetic cell is twice as large as the crystal's primitive cell. That folds the bands, so the next band can be the same one, brought from another wavevector.", "With a gap under 0.1 eV the masses are unsure, since a slight error in the levels could close it, or change a light mass greatly."]}, "run_times": {"this_property": ["r²SCAN+U+rVV10 single point with band energies, 8 runs (26 atoms, 144 k-points, spin-polarised): from 75 s (bands at 23 k-points) to 5.2 min (bands at 160 k-points) on 16 vCPUs (Intel Xeon), summing to 31 min.", "BoltzTraP2, band interpolation and Boltzmann transport (26 atoms, 18 bands, 684 irreducible k-points): 25 s on 4 vCPUs (AMD EPYC).", "Together these used 8.3 vCPU-hours."]}}